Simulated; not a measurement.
{"formula": "CdGa4As4S", "space_group": "R3m", "property": "electronic permittivity and Born charges", "method": {"name": "HSE06 perturbation theory, with the ions held, on the structure from r²SCAN", "program": "dft", "known_error": "In our tests of HSE06 on 19 crystals without moments, the electronic permittivity was typically 2% from the measured one, and at worst 35% too low."}, "notes": ["Those differ slightly, which adds to the error of any difference between the runs, and can by itself fail a check.", "The structure's stability wasn't tested in HSE06."], "caution": "Some of these results are doubtful; see the notes after them.", "values": {"electronic_permittivity": null, "refractive_index": null, "principal_refractive_indices": null, "birefringence": null, "reflectance_below_the_gap": null, "electronic_polarisability_Å3_per_formula_unit": null, "electronic_permittivity_tensor": null, "born_charges_e": null}, "structure": {"cell": {"a": 4.02, "c": 49.762}, "sites": [["Cd", "3a", 0, 0, 0], ["Ga", "3a", 0, 0, 0.1997], ["Ga", "3a", 0, 0, 0.4016], ["Ga", "3a", 0, 0, 0.5984], ["Ga", "3a", 0, 0, 0.8006], ["As", "3a", 0, 0, 0.0521], ["As", "3a", 0, 0, 0.2492], ["As", "3a", 0, 0, 0.4512], ["As", "3a", 0, 0, 0.8502], ["S", "3a", 0, 0, 0.6447]], "relaxed_in": "r²SCAN", "starting_structure": "a calculated one from the Materials Project"}, "ground_state": {"method": "r²SCAN", "program": "dft", "energy_above_hull_meV_per_atom": 7, "magnetic_order": "none"}, "notes_on_the_results": {"notes": ["The numbers that follow are only as calculated, and are too unsure to count as results. The response to a field didn't converge with the k-points of our usual mesh, and a run on a finer one gave no result.", "Electronic permittivity ε∞, with the ions held: 9.40 in the plane of a and b and 8.79 along c, with a mean of 9.20. Well below the gap and above the vibrations, the mean gives a refractive index of 3.033, and the birefringence is 0.102, with the lower index for a field along c.", "Born charges in e, as means over directions, with their range over an element's sites: Cd +2.25, Ga +2.08 to +2.58, As −2.12 to −2.05, S −2.78.", "Where the gap without exact exchange is narrow or closed, as it is here, HSE06's electronic permittivity can be far off.", "The remaining notes are on the crystal's structure and ground state.", "At its size, the gap in r²SCAN is typically 20 to 40% too narrow, by our tests, and can be under half the real one."]}, "run_times": {"this_property": ["HSE06 single point (10 atoms, 49 k-points): 23 s on 16 vCPUs (AMD EPYC).", "HSE06 DFPT permittivity and Born charges with their ground state (10 atoms, 49 k-points): 14 min on 32 vCPUs (AMD EPYC).", "r²SCAN DFPT permittivity and Born charges with their ground state (10 atoms, 49 k-points): 1.8 min on 16 vCPUs (AMD EPYC).", "r²SCAN DFPT permittivity and Born charges with their ground state (10 atoms, 121 k-points, 484-point k-mesh for the density and further k-points of its own for the field's response): 2.8 min on 16 vCPUs (AMD EPYC).", "HSE06 DFPT permittivity and Born charges with their ground state, unfinished (10 atoms, 169 k-points): 10 h on 32 vCPUs (AMD EPYC).", "Together these used 329 vCPU-hours."]}}